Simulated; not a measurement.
{"formula": "Li5WO5", "space_group": "C2/m", "property": "a calculation that gave no result", "of": {"calculation": "the spins' linear response", "settings": {"transition": "Néel", "functional": "r2SCAN"}}, "method": {"name": "the spins' linear response, for the crystal as relaxed in r²SCAN+U (U = 3 eV on W)", "program": "dft"}, "notes": ["The remaining notes are on the crystal's structure and ground state.", "The gap in r²SCAN+U may be too narrow, but a U on Mo or W can also open a gap in a crystal that is really a metal.", "The magnetic orders were compared without spin–orbit coupling, which is strong on W, and can change which is lowest.", "r²SCAN+U can choose the wrong magnetic order, or give one to a crystal that really has none.", "A U can give moments to a compound with one d electron that really has none, as it does the metal SrVO₃, and VO₂, whose ions really pair."], "caution": "The crystal's structure or ground state is in some doubt; see the notes after the results.", "structure": {"cell": {"a": 9.721, "b": 3.995, "c": 5.792, "beta": 110.72}, "sites": [["Li", "2a", 0, 0, 0], ["Li", "4i", 0.2863, 0, 0.1621], ["Li", "4i", 0.3139, 0, 0.6345], ["W", "2c", 0, 0, 0.5], ["O", "2d", 0, 0.5, 0.5], ["O", "4i", 0.1454, 0, 0.3215], ["O", "4i", 0.1567, 0, 0.8132]], "relaxed_in": "r²SCAN+U (U = 3 eV on W)", "starting_structure": "a calculated one, made by putting other elements into a structure from the Materials Project or the Crystallography Open Database and relaxing it with the learned potential PET-OMat"}, "ground_state": {"method": "r²SCAN+U", "program": "dft", "energy_above_hull_meV_per_atom": 43, "magnetic_order": "antiferromagnetic"}, "notes_on_the_results": {"notes": ["The calculation in r²SCAN gave no ordering temperature. The response leaves out the U with which the crystal was relaxed. In this calculation its electrons settled in a metallic state, which is probably not their lowest, so there are no values.", "The remaining notes are on the crystal's structure and ground state.", "The lowest calculated mixture of competing phases rests on the fitted energy of W, with which that metal's compounds are usually off by 0.1 eV for each of its atoms, and seldom by over 0.3. Alloys and other metal-rich compounds of W are left out in r²SCAN+U, and one of them might lower the mixture.", "Against the structure on which the magnetic orders were first compared, the lowest one's relaxation strains the crystal by up to 2.0% and shifts atoms by up to 0.06 Å."]}, "run_times": {"this_calculation": ["r²SCAN single point (22 atoms, 80 k-points, spin-polarised, light settings): 20 s on 16 vCPUs (Intel Xeon)."]}}